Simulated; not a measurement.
{"material": "amorphous SiO₂/largely crystalline HfO₂ with an oxide layer of 50% Lu and 50% Mo", "family": "dipole layers between amorphous silica and largely crystalline hafnia", "design": {"dopant": "Lu", "codopant": "Mo", "share": 50}, "added_cations_1e14_per_cm2": {"Lu": 3.63, "Mo": 3.63}, "method": "Learned potentials made this structure. NEP89 quenched the two films, and PET-MAD relaxed them, and then, with every mass set to 25 u, melted the middle of the stack at 5000 K, held it at 3200 K for 4.5 ps, cooled it to 1400 K in 9 ps and then to 100 K, and relaxed it. r²SCAN at 500 eV (PAW, Γ point, dipole correction) then relaxed it for up to 12 steps, towards 0.12 eV/Å. Atoms tagged 0 stayed where the potentials put them, and those tagged 2 moved as one body. The undoped stacks' and crystalline oxides' values were calculated beforehand in the DFT code, with the same PAW files. A threshold shift is the vacuum step of a blank, which is the same stack with a layer of HfO₂, less this stack's.", "check_against_measurements": "This method missed its check: for six elements, differences between mean shifts were 0.32 V off, where 0.25 was allowed and predicting no change gives 0.44. That supports a large change's direction, and not its size. The other quantities are unchecked. No measured shift was compared for Lu. No measured shift was compared for Mo.", "limits": "There is no silicon channel, gate metal or fixed charge, and the layer was put at the interface by hand. The potentials have no explicit long-range electrostatics. PET-MAD's energies favour large dipoles more than r²SCAN's do, so it probably exaggerates differences between layers. The slab's free faces can set its gap. The melt's height is fixed by an assumed volume for each oxide, which the added thickness mostly repeats.", "note": "This is one small glass. Its step scatters from glass to glass by 0.6 to 1.2 V, depending on the layer, so only the mean of many is a prediction. A state's shares are as the DFT code divides it among the atoms, and another division would give other shares.", "zero_of_the_shifts": "The blank only adds HfO₂ to HfO₂, which should shift nothing, yet its vacuum step lies 0.26 ± 0.05 V from that of the stack with no layer, for an unknown cause. So the zero of these shifts is unsure by about that much, and those from the blank were mostly more negative than the measured ones. This layer's mean shift is negative from the blank and positive from the stack with no layer, so the calculation doesn't show which way it moves a threshold.", "threshold_shift_of_all_cells_V": {"mean": -0.122, "standard_error": 0.081, "cells": 127, "mean_from_the_stack_with_no_layer": 0.147}, "r2SCAN": {"vacuum_step_hafnia_less_silica_eV": -0.954, "slab_gap_eV": 2.68, "highest_filled_state_shares": {"O": 0.95, "Si": 0.0, "Hf": 0.04, "Lu": 0.01, "Mo": 0.0}, "lowest_empty_state_shares": {"O": 0.36, "Si": 0.0, "Hf": 0.05, "Lu": 0.0, "Mo": 0.59}, "threshold_shift_V": -0.908, "largest_force_left_eV_per_angstrom": 0.108, "dopants": {"Lu": {"effective_coordination_number": 5.24, "oxygen_bond_angstrom": 2.176, "share_of_its_oxygens_on_Si": 0.3, "share_of_its_oxygens_on_Hf": 0.55}, "Mo": {"effective_coordination_number": 3.98, "oxygen_bond_angstrom": 1.797, "share_of_its_oxygens_on_Si": 0.0, "share_of_its_oxygens_on_Hf": 0.76}}, "Si_O_Si_bridges": 46, "oxygens_on_one_Si": 4, "O_O_bonds": 0}, "structure_from_the_learned_potentials": {"cell_angstrom": [10.5, 10.5, 30.0], "elements": "O O O O Si O Si O O O O O Si O O Si Si Si O Si Si O O O Si O Si O O Si O O O Si O O O O O Si Si O O Si O O O O O Si Si O O O O O O Si Si O Si O O O Si Si O O Si O O Si O Hf Hf O O O O O O O O O O O O Hf O O Hf Hf O O O Hf Hf O O Hf O Hf Hf O Hf Hf Hf Hf O O Hf O Hf O O O O O O O O O O Hf O O O O Hf Hf Hf Hf O O O O Hf O Hf O O Hf O O O Lu Mo O O O Mo O O O Mo O O Lu O O Lu Mo O O O O O O Lu O", "tags": "01001111001000010100011011110001001000001110110010001011111100011010110121211222221112211222122211121112112111222212111121112122211212222221211111111111111111111111111111", "positions_angstrom": [[7.958, 3.794, 7.715], [6.197, 8.522, 10.089], [5.118, 6.359, 5.415], [9.864, 5.05, 6.164], [2.84, 9.818, 9.57], [0.683, 2.875, 9.761], [3.427, 4.164, 11.164], [5.028, 9.528, 18.914], [9.252, 0.925, 7.866], [0.346, 1.408, 5.733], [4.795, 3.418, 11.656], [6.62, 9.999, 7.729], [1.799, 3.466, 8.677], [5.679, 4.941, 7.504], [5.818, 0.955, 5.556], [1.25, 8.313, 11.702], [1.825, 1.175, 6.411], [6.018, 8.594, 11.705], [1.164, 7.209, 6.622], [4.845, 2.131, 6.107], [5.746, 4.946, 5.871], [6.496, 3.574, 9.758], [7.102, 2.241, 11.964], [1.703, 10.051, 6.416], [0.912, 1.377, 10.316], [5.588, 7.529, 17.038], [7.992, 6.239, 11.836], [7.036, 4.925, 11.897], [5.318, 7.782, 7.745], [0.31, 5.913, 7.196], [3.46, 8.271, 6.07], [2.25, 3.636, 12.084], [8.858, 8.914, 8.895], [5.643, 9.071, 8.678], [6.315, 10.14, 12.128], [2.117, 8.838, 8.495], [7.311, 4.863, 5.406], [4.976, 3.59, 5.355], [1.847, 2.175, 7.699], [2.095, 8.552, 6.897], [9.474, 7.501, 9.511], [0.413, 9.287, 12.74], [7.79, 0.549, 10.095], [9.296, 1.217, 6.237], [9.199, 6.195, 12.865], [3.11, 3.859, 9.555], [4.357, 10.012, 8.996], [9.771, 6.56, 8.221], [8.359, 6.638, 10.313], [6.4, 3.652, 8.188], [5.002, 7.804, 6.145], [8.697, 2.614, 5.661], [0.222, 7.748, 10.553], [8.28, 0.032, 5.687], [10.382, 0.193, 9.951], [8.79, 0.25, 12.519], [3.735, 5.751, 11.355], [8.99, 0.005, 9.152], [7.481, 0.697, 11.689], [2.069, 7.262, 12.622], [6.719, 10.214, 6.092], [3.318, 1.574, 5.833], [5.481, 2.404, 7.617], [0.698, 1.379, 11.937], [10.354, 0.316, 12.938], [8.514, 4.124, 6.218], [2.359, 0.845, 9.828], [6.064, 8.851, 5.467], [6.362, 3.552, 11.352], [7.14, 7.598, 12.419], [1.253, 4.799, 7.928], [3.659, 6.795, 12.614], [6.24, 2.453, 22.822], [5.966, 9.459, 16.555], [7.705, 2.45, 24.214], [10.074, 9.782, 18.782], [6.131, 0.86, 17.135], [0.987, 5.953, 22.825], [0.987, 9.458, 22.821], [0.99, 2.456, 22.831], [8.963, 9.466, 22.624], [3.751, 7.707, 24.58], [7.409, 2.446, 18.751], [3.688, 4.86, 16.574], [7.599, 9.237, 15.435], [6.557, 4.199, 24.644], [3.714, 9.467, 22.625], [6.071, 0.844, 19.191], [7.601, 4.249, 20.639], [3.749, 4.205, 24.591], [5.127, 7.701, 23.115], [7.71, 5.95, 24.213], [7.457, 9.154, 18.13], [1.312, 7.706, 24.633], [8.965, 2.454, 22.632], [5.121, 0.703, 23.114], [8.754, 6.014, 20.467], [10.146, 0.698, 20.998], [2.496, 8.899, 18.562], [10.371, 0.706, 23.116], [4.806, 2.409, 19.074], [6.068, 7.674, 19.164], [3.598, 9.377, 20.5], [6.562, 7.701, 24.64], [8.961, 9.378, 20.525], [0.803, 0.957, 19.307], [7.71, 9.455, 24.21], [8.645, 2.496, 20.508], [10.052, 7.684, 20.975], [7.644, 0.581, 20.466], [2.459, 5.953, 24.21], [6.237, 9.452, 22.825], [2.458, 2.454, 24.219], [8.997, 4.205, 24.588], [4.737, 4.222, 20.979], [1.306, 0.703, 24.643], [0.107, 1.111, 14.277], [9.773, 5.532, 18.756], [5.001, 7.827, 20.951], [2.428, 2.605, 15.18], [8.996, 0.703, 24.589], [6.624, 4.286, 17.017], [7.457, 6.016, 15.262], [8.404, 5.544, 17.065], [6.554, 0.703, 24.639], [7.607, 7.85, 20.493], [3.748, 0.706, 24.587], [1.309, 4.207, 24.645], [10.374, 7.706, 23.112], [3.516, 2.467, 20.584], [9.148, 9.357, 16.984], [10.373, 4.203, 23.119], [7.139, 2.302, 15.089], [8.964, 5.956, 22.628], [9.002, 7.707, 24.581], [3.717, 5.951, 22.628], [2.458, 9.458, 24.209], [3.714, 2.458, 22.633], [5.122, 4.2, 23.119], [2.357, 0.482, 20.501], [6.238, 5.949, 22.828], [0.836, 4.284, 19.395], [4.842, 0.666, 20.963], [8.84, 0.92, 16.79], [2.028, 2.624, 19.278], [8.543, 7.477, 14.401], [2.169, 4.147, 16.004], [1.04, 3.987, 17.32], [2.21, 5.812, 19.047], [10.051, 2.526, 19.107], [7.782, 2.397, 16.639], [2.56, 7.529, 20.867], [1.206, 4.87, 14.713], [3.843, 9.566, 16.059], [2.291, 9.636, 16.975], [4.238, 6.248, 14.003], [4.714, 6.043, 19.212], [5.384, 5.837, 15.715], [9.055, 3.689, 16.488], [9.267, 7.374, 16.484], [6.036, 4.22, 19.145], [3.312, 5.947, 20.473], [7.346, 6.089, 18.752], [4.582, 8.099, 12.189], [0.785, 9.089, 16.215], [2.444, 9.135, 10.971], [2.304, 4.405, 20.973], [10.092, 4.264, 21.022], [1.042, 2.951, 13.555], [1.855, 0.77, 17.428]]}, "structure_after_r2SCAN": {"cell_angstrom": [10.5, 10.5, 30.0], "elements": "O O O O Si O Si O O O O O Si O O Si Si Si O Si Si O O O Si O Si O O Si O O O Si O O O O O Si Si O O Si O O O O O Si Si O O O O O O Si Si O Si O O O Si Si O O Si O O Si O Hf Hf O O O O O O O O O O O O Hf O O Hf Hf O O O Hf Hf O O Hf O Hf Hf O Hf Hf Hf Hf O O Hf O Hf O O O O O O O O O O Hf O O O O Hf Hf Hf Hf O O O O Hf O Hf O O Hf O O O Lu Mo O O O Mo O O O Mo O O Lu O O Lu Mo O O O O O O Lu O", "tags": "01001111001000010100011011110001001000001110110010001011111100011010110121211222221112211222122211121112112111222212111121112122211212222221211111111111111111111111111111", "positions_angstrom": [[7.958, 3.794, 7.715], [6.183, 8.521, 10.086], [5.118, 6.359, 5.415], [9.864, 5.05, 6.164], [2.837, 9.829, 9.565], [0.676, 2.881, 9.752], [3.432, 4.183, 11.158], [4.558, 9.705, 18.977], [9.252, 0.925, 7.866], [0.346, 1.408, 5.733], [4.808, 3.467, 11.659], [6.62, 9.999, 7.729], [1.799, 3.466, 8.677], [5.679, 4.941, 7.504], [5.818, 0.955, 5.556], [1.224, 8.329, 11.666], [1.825, 1.175, 6.411], [5.95, 8.628, 11.688], [1.164, 7.209, 6.622], [4.845, 2.131, 6.107], [5.746, 4.946, 5.871], [6.498, 3.582, 9.757], [7.1, 2.259, 11.962], [1.703, 10.051, 6.416], [0.909, 1.389, 10.318], [5.169, 7.682, 17.125], [7.965, 6.298, 11.888], [7.066, 4.943, 11.896], [5.318, 7.782, 7.745], [0.31, 5.913, 7.196], [3.46, 8.271, 6.07], [2.277, 3.646, 12.104], [8.858, 8.914, 8.895], [5.643, 9.071, 8.678], [6.276, 10.172, 12.097], [2.117, 8.838, 8.495], [7.311, 4.863, 5.406], [4.976, 3.59, 5.355], [1.847, 2.175, 7.699], [2.095, 8.552, 6.897], [9.469, 7.501, 9.509], [0.386, 9.316, 12.665], [7.811, 0.55, 10.109], [9.296, 1.217, 6.237], [9.075, 6.347, 13.017], [3.108, 3.85, 9.56], [4.357, 10.012, 8.996], [9.771, 6.56, 8.221], [8.379, 6.667, 10.369], [6.4, 3.652, 8.188], [5.002, 7.804, 6.145], [8.697, 2.614, 5.661], [0.235, 7.744, 10.509], [8.28, 0.032, 5.687], [10.4, 0.192, 9.939], [8.758, 0.282, 12.568], [3.71, 5.783, 11.303], [9.0, 0.004, 9.154], [7.469, 0.714, 11.693], [2.011, 7.264, 12.583], [6.719, 10.214, 6.092], [3.318, 1.574, 5.833], [5.481, 2.404, 7.617], [0.656, 1.412, 11.931], [10.341, 0.321, 12.93], [8.514, 4.124, 6.218], [2.363, 0.86, 9.839], [6.064, 8.851, 5.467], [6.376, 3.582, 11.353], [7.033, 7.624, 12.412], [1.253, 4.799, 7.928], [3.594, 6.819, 12.564], [5.742, 2.636, 22.915], [5.498, 9.606, 16.638], [7.207, 2.634, 24.308], [9.577, 9.954, 18.88], [5.704, 1.022, 17.226], [0.489, 6.136, 22.918], [0.49, 9.641, 22.915], [0.492, 2.639, 22.925], [8.465, 9.649, 22.717], [3.253, 7.89, 24.674], [6.933, 2.607, 18.844], [3.115, 5.295, 16.664], [7.14, 9.337, 15.526], [6.059, 4.382, 24.737], [3.216, 9.65, 22.719], [5.583, 1.021, 19.294], [7.126, 4.412, 20.745], [3.252, 4.388, 24.685], [4.629, 7.884, 23.208], [7.212, 6.133, 24.307], [6.985, 9.323, 18.215], [0.814, 7.889, 24.727], [8.468, 2.637, 22.726], [4.623, 0.886, 23.207], [8.279, 6.19, 20.567], [9.667, 0.885, 21.086], [2.016, 9.078, 18.643], [9.873, 0.889, 23.21], [4.322, 2.582, 19.161], [5.596, 7.858, 19.265], [3.11, 9.535, 20.58], [6.065, 7.884, 24.733], [8.479, 9.555, 20.628], [0.327, 1.122, 19.383], [7.212, 9.638, 24.304], [8.176, 2.665, 20.602], [9.572, 7.862, 21.068], [7.157, 0.751, 20.562], [1.962, 6.136, 24.304], [5.739, 9.636, 22.918], [1.96, 2.638, 24.312], [8.499, 4.388, 24.681], [4.227, 4.397, 21.069], [0.808, 0.886, 24.736], [0.168, 1.056, 14.291], [9.295, 5.69, 18.86], [4.545, 8.073, 21.046], [2.301, 2.781, 15.42], [8.499, 0.886, 24.682], [6.093, 4.477, 17.128], [7.067, 6.111, 15.347], [7.922, 5.673, 17.202], [6.056, 0.886, 24.733], [7.137, 8.032, 20.586], [3.25, 0.889, 24.681], [0.811, 4.39, 24.739], [9.877, 7.889, 23.205], [3.026, 2.63, 20.669], [8.685, 9.475, 17.092], [9.876, 4.386, 23.213], [6.651, 2.481, 15.194], [8.466, 6.139, 22.721], [8.504, 7.89, 24.674], [3.219, 6.134, 22.721], [1.96, 9.641, 24.302], [3.216, 2.641, 22.726], [4.624, 4.383, 23.212], [1.874, 0.649, 20.576], [5.74, 6.132, 22.922], [0.362, 4.452, 19.474], [4.354, 0.848, 21.05], [8.4, 1.04, 16.791], [1.551, 2.79, 19.354], [8.177, 7.569, 14.521], [1.753, 4.324, 16.112], [0.561, 4.171, 17.378], [1.724, 5.984, 19.131], [9.577, 2.692, 19.193], [7.298, 2.478, 16.745], [2.084, 7.701, 20.973], [0.864, 4.841, 14.674], [3.373, 9.73, 16.143], [1.804, 9.792, 17.046], [4.096, 6.257, 13.963], [4.238, 6.23, 19.342], [4.993, 5.945, 15.834], [8.535, 3.806, 16.689], [8.821, 7.492, 16.63], [5.557, 4.398, 19.265], [2.809, 6.104, 20.568], [6.871, 6.259, 18.878], [4.514, 8.142, 12.18], [0.301, 9.212, 16.29], [2.435, 9.148, 10.961], [1.808, 4.572, 21.079], [9.622, 4.44, 21.11], [1.116, 2.907, 13.606], [1.345, 0.923, 17.494]]}, "run_times": ["melt and quench of 2 cells with the learned potential PET-MAD, 64 runs (170 atoms): 2,502 to 6,261 s each on 4 vCPUs (AMD EPYC, Intel Xeon).", "r²SCAN relaxation, 128 runs (170 atoms): 121 to 1,230 s each on 16 vCPUs (AMD EPYC, Intel Xeon).", "HSE06 single point, 4 runs (170 atoms): 420 to 879 s each on 16 vCPUs (AMD EPYC)."]}